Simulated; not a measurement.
{"formula": "TlY2CuTe4", "space_group": "Cmcm", "property": "electric field gradients and quadrupole couplings", "method": {"name": "r²SCAN+rVV10", "program": "dft", "known_error": "In our tests on 74 crystals, 83 quadrupole couplings of various elements lay typically 10% from the measured ones, and within 25% four times in five, though small ones can be far off."}, "notes": ["The gradients are for atoms at rest. Vzz is the tensor's principal value of largest size. A coupling is the size of eQVzz/h, for the isotope's tabulated quadrupole moment Q (Stone, IAEA, INDC(NDS)-0833, 2021). A site's number counts its element's sites in the structure's order.", "Spin–orbit coupling is left out, which can move the gradients at and beside Tl and Te. In our tests it moved some heavy elements' by next to nothing, and Bi's in Bi₂Se₃ by over half.", "We haven't compared a gradient at Tl with measurement, so the known error doesn't cover it.", "The remaining notes are on the crystal's structure and ground state.", "r²SCAN+rVV10 puts Cu's and Ag's filled d levels too high, so such a compound's gap is typically 0.6 to 1.1 eV too narrow, and can close."], "caution": "Some of these results are doubtful; see the notes after them.", "structure": {"cell": {"a": 4.331, "b": 14.82, "c": 15.204}, "sites": [["Tl", "4c", 0, 0.1137, 0.25], ["Y", "8f", 0, 0.3647, 0.0658], ["Cu", "4c", 0, 0.8416, 0.25], ["Te", "4a", 0, 0, 0], ["Te", "4c", 0, 0.4406, 0.25], ["Te", "8f", 0, 0.2704, 0.6158]], "relaxed_in": "r²SCAN+rVV10", "starting_structure": "a calculated one from the Alexandria database"}, "values": {"sites": {"Tl": {"Vzz_1e21_V_per_m2": 7.22, "asymmetry": 0.8}, "Y": {"Vzz_1e21_V_per_m2": -0.32, "asymmetry": 0.52}, "Cu": {"Vzz_1e21_V_per_m2": 2.22, "asymmetry": 0.83, "Vzz_axis": "along c", "isotope": "63Cu", "quadrupole_coupling_size_MHz": 11.8, "highest_NQR_line_MHz": 6.56}, "Te1": {"Vzz_1e21_V_per_m2": -9.36, "asymmetry": 0.16}, "Te2": {"Vzz_1e21_V_per_m2": 12.3, "asymmetry": 0.99}, "Te3": {"Vzz_1e21_V_per_m2": 8.11, "asymmetry": 0.55}}}, "ground_state": {"method": "r²SCAN+rVV10", "program": "dft", "energy_above_hull_meV_per_atom": 11, "magnetic_order": "none"}, "notes_on_the_results": {"notes": ["By Löwdin's projections, Cu's d orbitals hold 9.83 electrons, and dxy + dx²−y² − (dxz + dyz)/2 − dz² is +0.02, with z along the axis of Vzz. These counts move charge from anions to cations, so they compare only between sites with like neighbours, and to about 0.03 electron. A positive imbalance makes Vzz more positive, but uneven p orbitals, which aren't counted, often outweigh it.", "Where the asymmetry is near 1, Vzz's sign and axis say little."]}, "run_times": {"this_property": ["r²SCAN+rVV10 single point with electric field gradients (16 atoms, 80 k-points): 29 s on 16 vCPUs (Intel Xeon).", "r²SCAN+rVV10 single point (16 atoms, 80 k-points): 19 s on 16 vCPUs (Intel Xeon).", "Together these used 13 vCPU-minutes."]}}